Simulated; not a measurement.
{"step": "CH3N(CH2)CH2* → CH3N(CH)CH2* + H*", "face": "IrAl(110)", "about": "Part of a network of reactions for the thermal atomic layer deposition of IrAl on itself. The slab was cut from the crystal at rev-vdW-DF2's lattice (a = 3.006 Å), and is 6.5 Å thick, with its lowest 50% of atoms held and Al and Ir outermost. In rev-vdW-DF2 it had the lowest surface energy, by only 1 to 3%, of 8 endings of 5 low-index faces that aren't polar, each in its smallest cell, at chemical potentials midway between those of the film's equilibria with its two neighbouring solids. In rev-vdW-DF2's tests of this slab with Cl, CO and an adatom, a finer k-mesh than the energies' moved an energy of adsorption by up to 0.04 eV (2.2%), a wider cell (where the site was the same) by 0.02 eV (1.0%), and more held layers by 0.08 eV (4.1%), where the percentages are of those energies' mean size.", "method": "Plane-wave PAW DFT in our DFT code. rev-vdW-DF2 made the structures and vibrations, from starts that learned potentials proposed, and r²SCAN+rVV10, optB88-vdW and RPBE are single points on those structures. optB88-vdW is close kin to rev-vdW-DF2, so their agreement shows little, and RPBE has no dispersion, so it binds large fragments too weakly. A star marks what is adsorbed. Each fragment is alone in its cell on a clean face, where a film that grows is crowded and rough. Energies are electronic, with no zero-point energy unless they say so. The slab is Al32Ir32, with its lowest 32 atoms held, in a cell of 1.02 nm² by 25 Å, with a dipole correction. Its k-mesh is 2×2 shifted for structures and 3×3 for energies, which are extrapolated from a Gaussian smearing of 0.2 eV. Each energy had a search for lower electronic states. rev-vdW-DF2's also tested for a magnet, and the other methods have spin only where it found one. Wavenumbers are with the slab held still, so by the reduced mass the stretch of a bond to one of its atoms is too low, by up to about half where that atom is much the lighter. Reactants and products are each at their lowest found, and apart, from runs that aren't among those timed here. Atoms count as bonded within 1.22 times the sum of their covalent radii plus 0.1 Å, and hollows of different stacking aren't told apart.", "search": "The learned potential PET-MAD began 18 scans and 40 guesses with the bonds half made, and refined the lowest, which it also tried at 24 other places. Another learned potential climbed from 32 copies of the lowest tops. DFT tried 3 of the lowest paths, and a lower one may exist. Moves between sites and conformers are taken to be faster than the step. One calculator jumped between all these structures, which is the likely cause of any warning on its trajectory's energy.", "known_errors": ["Against 15 barriers of small molecules on Ru, Rh, Ir and NiAl, derived from measurements (three are those of functionals that match molecular beams, one of them RPBE), the mean absolute error was 0.41 eV (46% of the mean size) in rev-vdW-DF2, 0.50 (55%) in r²SCAN+rVV10, 0.35 (39%) in optB88-vdW and 0.16 (18%) in RPBE. On average rev-vdW-DF2 put the 7 from the gas 0.56 eV (77%) too low, the 5 splittings on the surface 0.29 eV (31%) too low and the 3 recombinations 0.28 eV (22%) too high. In rev-vdW-DF2, 29 differences between them of over 0.2 eV (0.87 on average) were 58% off, and 86% had the right sign. So rev-vdW-DF2 missed our pass mark (0.2 eV and 25%, with differences under 50% off and 85% right in sign). RPBE met it. Trends between faces are barely tested. No measured case had a halogen, a precursor or a large ligand, or was on Mo or a silicide.", "A random 162 steps were searched again on PET-MAD alone, about three times as hard and from another seed. In rev-vdW-DF2 its top was over 0.1 eV lower (about 14% of a typical barrier) in 24, and that much higher in 11. Only 10 of the lower ones were converged saddles that lead to the products, and those were at most 0.5 eV lower.", "As a test of the program alone, VASP made r²SCAN+rVV10 single points on the same structures for 1099 steps of smaller fragments without spin. Its barriers differed from our DFT code's by a mean 0.004 eV (0.6% of their mean size), and by at most 0.03."], "outcome": "The top is a saddle that was converged on DFT's forces, with a negative curvature along its mode. DFT relaxations from its two sides gave the structures before and after it. Those could stop at 0.05 eV/Å, so either may be a shelf and no true minimum.", "top_above_the_reactants_eV": {"rev-vdW-DF2": 0.96, "r²SCAN+rVV10": 0.95, "optB88-vdW": 1.0, "RPBE": 1.12, "range": "0.17 eV, 17% of their mean size (0.05 eV without RPBE)"}, "reaction_energy_eV": {"rev-vdW-DF2": -0.2, "r²SCAN+rVV10": -0.27, "optB88-vdW": -0.14, "RPBE": -0.43, "range": "0.29 eV, 112% of their mean size (0.13 eV without RPBE)", "signs": "agree"}, "rates": {"about": "By transition-state theory, at kT/h over the highest in free energy of the top and the two sides, with no tunnelling, diffusion or count of equivalent paths. Where two fragments meet, a constant is per site, and is to be multiplied by both coverages. The adsorbate's atoms vibrate harmonically on a rigid slab, with imaginary modes and those under 50 cm⁻¹ raised to that, which understates the entropy of what is loosely bound.", "°C": [200, 300, 400], "forward": {"rev-vdW-DF2_zero_point_change_to_the_top_eV": -0.14, "rev-vdW-DF2_prefactor_over_the_top_at_300_°C_per_s": "5.2e+12", "log10_rate_constant_per_s": {"rev-vdW-DF2": [4.0, 5.6, 6.7], "r²SCAN+rVV10": [4.0, 5.6, 6.7], "optB88-vdW": [3.5, 5.2, 6.4], "RPBE": [2.3, 4.1, 5.5], "range": [1.7, 1.5, 1.2], "range_without_RPBE": [0.5, 0.4, 0.3]}}, "backward": {"rev-vdW-DF2_zero_point_change_to_the_top_eV": -0.01, "rev-vdW-DF2_prefactor_over_the_top_at_300_°C_per_s": "2.0e+11", "log10_rate_constant_per_s": {"rev-vdW-DF2": [-0.9, 1.2, 2.7], "r²SCAN+rVV10": [-1.6, 0.6, 2.2], "optB88-vdW": [-0.7, 1.4, 2.8], "RPBE": [-5.0, -2.2, -0.2], "range": [4.3, 3.6, 3.0], "range_without_RPBE": [0.9, 0.8, 0.6]}}}, "in_rev-vdW-DF2": {"apart": {"CH3N(CH2)CH2*": "C to 1 Ir (×2); N to 1 Al", "CH3N(CH)CH2*": "C to 1 Ir (×2)", "H*": "H to 1 Ir"}, "along_the_path": {"before": {"eV_against_the_top_on_the_structures_mesh": -0.77, "parting_C5–H6_Å": 1.1, "bonded": "C to 1 Ir (×2); N to 1 Al"}, "top": {"eV_against_the_top_on_the_structures_mesh": 0.0, "parting_C5–H6_Å": 1.62, "bonded": "C to 1 Ir; N to 1 Al; C to 1 Al and 1 Ir; H to 1 Ir"}, "after": {"eV_against_the_top_on_the_structures_mesh": -0.35, "parting_C5–H6_Å": 2.45, "bonded": "C to 1 Ir; N to 1 Al; C to 1 Al and 1 Ir; H to 1 Ir"}}, "at_the_top": {"bonds_to_the_slab_Å": {"C1–Ir(s)": [2.13], "N4–Al(s)": [2.01], "C5–Al(s)": [2.02], "C5–Ir(s)": [2.21], "H6–Ir(s)": [1.64]}, "own_bonds_Å": {"C1–N4": 1.5, "N4–C5": 1.48, "N4–C8": 1.48}, "bader_charge_e": -1.06, "bader_charges_e": {"C1": 0.1, "N4": -1.15, "C5": -0.41, "C8": 0.3}, "work_function_eV": {"clean": 5.22, "with_it": 4.41}, "d_band_centre_of_the_bonded_atoms_when_clean_eV": -1.69, "largest_move_of_a_slab_atom_Å": 0.18, "wavenumbers_cm-1": "823i 144 178 214 261 302 371 385 493 564 589 604 738 809 905 962 1038 1098 1112 1169 1207 1242 1386 1416 1433 1440 2008 2918 2923 2967 2988 2998 3020", "structure_Å": "C1 0.00 0.00 1.83; H2 0.44 0.80 2.44; H3 -0.93 -0.35 2.31; N4 0.94 -1.18 1.79; C5 2.30 -0.70 1.46; H6 3.21 -2.05 1.49; H7 2.86 -0.44 2.37; C8 0.87 -2.02 3.00; H9 -0.16 -2.36 3.16; H10 1.21 -1.44 3.88; H11 1.52 -2.90 2.86; Ir(s) -0.46 0.63 -0.16; Al(s) 0.46 -1.94 0.00; Al(s) 2.24 0.68 -0.01; Ir(s) 3.23 -1.91 -0.14"}}, "run_times": ["a search for a fragment's poses with the learned potential PET-MAD (75 atoms): 416 s on 16 vCPUs (Intel Xeon).", "a search for a step's saddles with the learned potential PET-MAD (75 atoms): 453 s on 16 vCPUs (AMD EPYC).", "rev-vdW-DF2 search for a saddle and its ends in our DFT code, with the learned potential PET-MAD choosing the steps, 2 runs (75 atoms): 323 to 482 s each on 16 vCPUs (Intel Xeon).", "rev-vdW-DF2 relaxation of a slab in our DFT code (64 atoms): 18 s on 16 vCPUs (AMD EPYC).", "rev-vdW-DF2 single point on a slab in our DFT code, with a search for lower electronic states, 3 runs (64 to 75 atoms): 13 to 506 s each on 16 vCPUs (AMD EPYC, Intel Xeon).", "r²SCAN+rVV10 single point on a slab in our DFT code, with a search for lower electronic states, 2 runs (64 to 75 atoms): 79 to 112 s each on 16 vCPUs (AMD EPYC).", "optB88-vdW single point on a slab in our DFT code, with a search for lower electronic states, 2 runs (64 to 75 atoms): 30 to 52 s each on 16 vCPUs (AMD EPYC, Intel Xeon).", "RPBE single point on a slab in our DFT code, with a search for lower electronic states, 2 runs (64 to 75 atoms): 19 to 26 s each on 16 vCPUs (AMD EPYC).", "searches for saddles and their ends with a learned potential, and not DFT (75 atoms): 15 s on one shared H100.", "rev-vdW-DF2 force constants of an adsorbate by finite differences in our DFT code, 2 runs (75 atoms): 435 to 1,134 s each on 16 vCPUs (AMD EPYC, Intel Xeon)."]}